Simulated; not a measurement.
{"formula": "TaON", "space_group": "P2_1/c", "property": "self-trapping of a carrier as a small polaron", "of": {"carrier": "electron"}, "method": {"name": "r²SCAN supercell at one k-point, searched from several distortions in PBEsol, with the carrier's self-interaction avoided by taking its energy from an orbital of the distorted, neutral cell and its forces from a run with a twentieth of it", "program": "VASP 6.6.1, with our DFT code for the permittivities", "known_error": "In 34 cases in oxides and halides, of which only three were free holes, it agreed with measurement on whether a carrier traps itself."}, "notes": ["A starting distortion around a single atom was calculated for Ta, and for no other element.", "The values leave out spin–orbit coupling.", "The remaining notes are on the crystal's structure and ground state.", "The gap in r²SCAN is typically 20 to 30% too narrow, by our tests."], "caution": "The crystal's structure or ground state is in some doubt; see the notes after the results.", "values": {"trapping_energy_eV": 0.0}, "structure": {"cell": {"a": 4.972, "b": 5.035, "c": 5.186, "beta": 99.64}, "sites": [["Ta", "4e", 0.207, 0.0453, 0.2839], ["O", "4e", 0.4378, 0.1742, 0.653], ["N", "4e", 0.0557, 0.744, 0.5211]], "relaxed_in": "r²SCAN", "starting_structure": "a measured one from the Crystallography Open Database"}, "ground_state": {"method": "r²SCAN", "program": "our DFT code", "energy_above_hull_meV_per_atom": 0, "magnetic_order": "none"}, "notes_on_the_results": {"notes": ["The supercell has 96 atoms, and its images lie 10.4 Å apart. In that cell, at one mean-value k-point, away from Γ, VASP relaxed two starting distortions with PBEsol, in which none bound the electron, and then the likeliest of them with r²SCAN. In r²SCAN, at that k-point, the undistorted cell's lowest empty orbital is 90% on Ta and 8% on N, counting only what lies within spheres about the atoms, which would miss much of it if it is s-like.", "No self-trapped electron was found. From the likeliest starting structure it spread too far to count as localised in both functionals, even when the forces that it exerts on the atoms were artificially increased. So the trapping energy is given as 0. A large polaron, wider than the cell, isn't ruled out.", "The remaining notes are on the crystal's structure and ground state.", "Only estimates put some other structures of this formula higher, so one may still be lower. They rest partly on a stored DFT result in ABINIT's r²SCAN, shifted by a fit to the scale of our DFT code's r²SCAN, and partly on a structure that a learned potential relaxed, and DFT didn't."]}, "run_times": {"this_property": ["Our DFT code, r²SCAN single point (12 atoms, 80 k-points): 8 s on 4 vCPUs (AMD EPYC).", "Our DFT code, r²SCAN DFPT Γ-point phonons, permittivity and Born charges with their ground state (12 atoms, 120 k-points, further k-points of its own for the field's response): 18 s on 16 vCPUs (AMD EPYC).", "pydefect, finite-size charge corrections, 2 runs: 2 to 4 s each on 4 vCPUs."]}}